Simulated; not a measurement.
{"step": "MoCp(CO)2(NO)* → Mo(CO)2(NO)* + (Cp)*", "covered_by": "H*, 8 in the cell, or 4.6 a nm²", "abbreviations": {"Cp": "cyclopentadienyl, C5H5"}, "face": "Mo(110)", "about": "Part of a network of reactions for the thermal atomic layer deposition of Mo on itself. The slab was cut from the crystal at rev-vdW-DF2's lattice (a = 3.149 Å), and is 6.7 Å thick, with its lowest 50% of atoms held. In rev-vdW-DF2's tests of this slab with Cl, CO and an adatom, a finer k-mesh than the energies' moved an energy of adsorption by up to 0.03 eV (1.5%), a wider cell (where the site was the same) by 0.02 eV (0.8%), and more held layers by 0.02 eV (0.9%), where the percentages are of those energies' mean size. ", "method": "Plane-wave PAW DFT in our DFT code. rev-vdW-DF2 made the structures and vibrations, from starts that learned potentials proposed, and r²SCAN+rVV10, optB88-vdW and RPBE are single points on those structures. optB88-vdW is close kin to rev-vdW-DF2, so their agreement shows little. RPBE has no dispersion, so it binds large fragments too weakly, to the slab and to each other. A star marks what is adsorbed. Energies are electronic, with no zero-point energy unless they say so. PET-MAD ran with D3 dispersion. The slab is Mo100, with its lowest 50 atoms held, in a cell of 1.75 nm² by 25 Å, with a dipole correction. Its k-mesh is 2×2 shifted for structures and 3×3 for energies, which are extrapolated from a Gaussian smearing of 0.2 eV. Each energy had a search for lower electronic states. rev-vdW-DF2's also tested for a magnet, and the other methods have spin only where it found one. In a bond or a structure the slab's atoms are marked (s) and the layer's (l), and z is from the slab's highest atom under the layer alone. Atoms count as bonded within 1.22 times the sum of their covalent radii plus 0.1 Å, and hollows of different stacking aren't told apart. Wavenumbers are with the slab held still, so by the reduced mass the stretch of a bond to one of its atoms is too low, by up to about half where that atom is much the lighter. The layer is held still too, so the stretch of a heavy atom's bond to one of its light atoms can be several times too low. The layer's copies are spectators, and whatever the equation names is added to them. Every structure has that same count, which stay whole on the slab but are arranged anew, and its energy is taken against the layer alone, as its own search arranged it, which needn't be the lowest way. What is added can squeeze the spectators into the rest of a small cell, which can cost more than on a wide face at this coverage. Only a metal atom that is added, bare or in a complex, may bond to spectators, and not if one of its ligands is their like. Any other bond to one counts as another species, and so as another step. Whether such a layer would form, or last at a process's temperature, isn't tested here. Each reactant and product is at its lowest found, in a cell of its own with the whole layer. But MoCp(CO)2(NO)* was sought by landing the free molecule, so a lower form may lie behind a barrier. A path may pass through such a form, and the values still count from the given one.", "the_layer_alone_in_rev-vdW-DF2": {"copies_by_their_bonds": {"H to 3 Mo": 8}}, "search": "The learned potential PET-MAD began 64 scans, tried tops in 96 further arrangements of the spectators, and refined the lowest. DFT tried 4 of its lowest paths, and a lower one may exist. Moves between sites, of the spectators too, are taken to be faster than the step.", "known_errors": ["Against 15 barriers of small molecules on Ru, Rh, Ir and NiAl, derived from measurements (three are those of functionals that match molecular beams, one of them RPBE), the mean absolute error was 0.41 eV (46% of the mean size) in rev-vdW-DF2, 0.50 (55%) in r²SCAN+rVV10, 0.35 (39%) in optB88-vdW and 0.16 (18%) in RPBE. On average rev-vdW-DF2 put the 7 from the gas 0.56 eV (77%) too low, the 5 splittings on the surface 0.29 eV (31%) too low and the 3 recombinations 0.28 eV (22%) too high. In rev-vdW-DF2, 29 differences between them of over 0.2 eV (0.87 on average) were 58% off, and 86% had the right sign. So rev-vdW-DF2 missed our pass mark (0.2 eV and 25%, with differences under 50% off and 85% right in sign). RPBE met it. Trends between faces are barely tested. No measured case had a halogen, a precursor or a large ligand, or was on Mo or a silicide.", "In all 26 whole reactions that were checked against tabulated enthalpies (of metal halides, carbonyls and RuO₄), all four methods put the way from the gaseous precursor to the film too far uphill, by a mean 1.6 to 1.9 eV a molecule (47% to 57% of the mean size). Their spread doesn't show this error, and how it's shared among the steps is unknown.", "That check is of clean faces. Among spectators only two values were checked, water's binding among O on Ru and CO's barrier to burning among O on Rh (with 0.44 of a layer, against the measured 0.5), and the mean absolute error was 0.18 eV (20% of the mean size) in rev-vdW-DF2, 0.33 (37%) in r²SCAN+rVV10, 0.18 (21%) in optB88-vdW and 0.27 (30%) in RPBE. These are too few for a pass.", "A lower arrangement may exist. A fragment that is no step's reactant has seldom had such a start.", "Of 161 random states and tops on covered faces, a search twice as long from another seed found one lower by over 0.1 eV for 29 (18%), by 1.12 eV at most, and only a higher one for 25. It found one for 1 of the 2 that had none.", "In 14 random cases with no spin in the narrower cells, VASP's r²SCAN+rVV10 gave the saddles' heights over their two ends within 0.008 eV of this program's on average (1.0% of their mean size), and 0.04 eV at worst."], "outcome": "The top is a saddle that was converged on DFT's forces, with a negative curvature along its mode. DFT relaxations from its two sides gave the structures before and after it. Those could stop at 0.05 eV/Å, so either may be a shelf and no true minimum. It's the highest point of a path of several stages, not all of which DFT followed. The reactants are still whole on both sides of this saddle, so it only changes how they're bound. A further search went on from there towards the products, and its top lies 0.26 eV lower in rev-vdW-DF2.", "top_above_the_reactants_eV": {"covered": {"rev-vdW-DF2": 2.8, "r²SCAN+rVV10": 2.93, "optB88-vdW": 2.77, "RPBE": 2.92, "range": "0.16 eV, 6% of their mean size (0.16 eV without RPBE)"}}, "top_above_the_free_molecule_eV": {"covered": {"rev-vdW-DF2": -3.28, "r²SCAN+rVV10": -3.8, "optB88-vdW": -3.12, "RPBE": -0.5, "range": "3.30 eV, 123% of their mean size (0.68 eV without RPBE)", "signs": "agree"}}, "entrance": "PET-MAD pressed the molecule through the layer onto the slab and lifted it off in several ways, and DFT relaxed only the highest point of the lowest one or two, with the height of its centre held and springs that keep its bonds from stretching far, which can raise it. A point whose layer then moved by over 0.8 Å is passed over, so the easiest way in may be lower. It lay 3.6 Å from the slab, and at -0.38 eV against the free molecule in rev-vdW-DF2. So no clear barrier over the gas was seen, but the potential may hide one further in.", "rates": {"about": "By transition-state theory, at kT/h over the highest in free energy of the top and the two sides, with no tunnelling, diffusion or count of equivalent paths. Where two fragments meet, a constant is per site, and is to be multiplied by both coverages. The adsorbate's atoms vibrate harmonically on a rigid slab, with imaginary modes and those under 50 cm⁻¹ raised to that, which understates the entropy of what is loosely bound. They leave out the layer's own vibrations and the entropy of its arrangements. The products apart have no energy here, so no rise to them is counted.", "°C": [200, 300, 400], "forward": {"rev-vdW-DF2_zero_point_change_to_the_top_eV": -0.13, "rev-vdW-DF2_prefactor_over_the_top_at_300_°C_per_s": "2.1e+13", "log10_rate_constant_per_s": {"rev-vdW-DF2": [-15.3, -10.2, -6.6], "r²SCAN+rVV10": [-16.6, -11.3, -7.6], "optB88-vdW": [-14.9, -9.9, -6.4], "RPBE": [-16.5, -11.2, -7.5], "range": [1.7, 1.4, 1.2], "range_without_RPBE": [1.7, 1.4, 1.2]}}, "from_the_gas": {"about": "Of an ideal gas that is trapped at every collision, and then either leaves or takes this step, on 15 sites a nm². It assumes a free way to where the path begins, which may be a ready hole in the layer, so the real chance may be orders of magnitude lower.", "collisions_per_site_and_s_at_10_Pa": [5100.0, 4700.0, 4300.0], "log10_chance_per_collision_if_the_way_in_is_free": {"rev-vdW-DF2": [0.0, 0.0, 0.0], "r²SCAN+rVV10": [0.0, 0.0, 0.0], "optB88-vdW": [0.0, 0.0, 0.0], "RPBE": [-0.9, -1.9, -2.6], "range": [0.9, 1.9, 2.6], "range_without_RPBE": [0.0, 0.0, 0.0]}}}, "in_rev-vdW-DF2": {"apart": {"MoCp(CO)2(NO)*": "Mo to 3 Mo; C to 3 Mo (×2); O to 1 Mo; O to 2 Mo (×2); N to 3 Mo"}, "along_the_path": {"before": {"eV_against_the_top_on_the_structures_mesh": -1.81, "parting_Mo1–C4_Å": 2.35, "bonded": "Mo to 3 Mo; C to 3 Mo; O to 2 Mo; C to 4 Mo; N to 3 Mo; O to 1 Mo"}, "top": {"eV_against_the_top_on_the_structures_mesh": 0.0, "parting_Mo1–C4_Å": 2.3, "bonded": "Mo to 3 Mo; C to 4 Mo (×2); O to 2 Mo; N to 3 Mo; O to 1 Mo"}, "after": {"eV_against_the_top_on_the_structures_mesh": -0.34, "parting_Mo1–C4_Å": 2.42, "bonded": "Mo to 3 Mo; C to 3 Mo; H to 1 Mo; C to 1 Mo (×2); C to 4 Mo (×2); O to 2 Mo; N to 3 Mo; O to 1 Mo"}}, "at_the_top": {"bonds_to_the_slab_Å": {"Mo1–Mo(s)": [2.78, 2.83, 2.99], "C12–Mo(s)": [2.12, 2.24, 2.41, 2.69], "O13–Mo(s)": [2.17, 2.26], "C14–Mo(s)": [2.08, 2.21, 2.43, 2.66], "N16–Mo(s)": [2.12, 2.22, 2.24], "O17–Mo(s)": [2.06]}, "own_bonds_Å": {"Mo1–C4": 2.3, "C2–C4": 1.46, "Mo1–C6": 2.48, "C4–C6": 1.44, "C6–C8": 1.42, "C2–C10": 1.41, "C8–C10": 1.41, "Mo1–C12": 2.0, "C12–O13": 1.36, "Mo1–C14": 2.41, "Mo1–O15": 1.99, "C14–O15": 1.34, "Mo1–N16": 2.0, "N16–O17": 1.38}, "bader_charge_e": -2.84, "bader_charges_e": {"Mo1": 1.42, "C2": -0.11, "C4": -0.2, "C6": -0.16, "C8": 0.02, "C10": -0.08, "C12": -0.24, "O13": -1.07, "C14": -0.22, "O15": -1.05, "N16": -0.74, "O17": -0.6}, "work_function_eV": {"the_layer_alone": 4.85, "with_it": 4.53}, "wavenumbers_cm-1": "70i 65 74 79 102 132 157 169 172 190 239 260 280 291 301 338 349 365 381 397 459 487 553 576 582 628 688 709 755 781 803 823 863 886 966 981 1028 1045 1076 1077 1079 1228 1285 1323 1394 1403 3012 3026 3056 3072 3154", "to_the_nearest_spectators_Å": ["O13–H(l) 3.81", "C14–H(l) 3.90", "Mo1–H(l) 3.95"]}}, "notes": ["On the clean face, the reactants are still whole on both sides of the saddle, so it only changes how they're bound."], "doubts": ["Some of these results are doubtful; see the notes after them."], "notes_on_the_results": {"doubts": ["In rev-vdW-DF2 2 of 4 starts of MoCp(CO)2(NO)* on the clean face didn't stay as they were. The lowest of those became MoCpN(CO)2* + O*, 3.82 eV below the given state, which may be short-lived.", "On PET-MAD 39 of 112 starts of MoCp(CO)2(NO)* on the clean face broke up, so it may split as it lands. Its state is only the lowest that stayed whole."]}, "run_times": ["a search for a fragment's layers with the learned potential PET-MAD (142 atoms): 2,122 s on 16 vCPUs (AMD EPYC).", "anneals by molecular dynamics, and relaxations with a learned potential, and not DFT (108 atoms): 107 s on one shared H100.", "relaxations with a learned potential, and not DFT (108 atoms): 2 s on one shared H100.", "rev-vdW-DF2 relaxation of a slab in our DFT code, 4 runs (108 atoms): 71 to 119 s each on 16 vCPUs (AMD EPYC).", "rev-vdW-DF2 single point on a slab in our DFT code, with a search for lower electronic states, 3 runs (108 to 125 atoms): 48 to 1,085 s each on 16 vCPUs (AMD EPYC).", "a search for a fragment's poses with the learned potential PET-MAD (117 atoms): 1,291 s on 16 vCPUs (AMD EPYC).", "a search for a step's saddles with the learned potential PET-MAD, 3 runs (117 to 125 atoms): 2,414 to 5,273 s each on 16 vCPUs (AMD EPYC).", "a search for a fragment's poses among spectators with the learned potential PET-MAD (125 atoms): 1,042 s on 16 vCPUs (AMD EPYC).", "rev-vdW-DF2 search for a saddle and its ends in our DFT code, with the learned potential PET-MAD choosing the steps, 2 runs (125 atoms): 3,463 to 13,791 s each on 16 vCPUs (AMD EPYC, Intel Xeon).", "a run of our DFT code that needed more memory (108 atoms): 444 s on 16 vCPUs (AMD EPYC).", "rev-vdW-DF2 single point on a slab in our DFT code, with a search for lower electronic states (108 atoms): 205 s on 32 vCPUs (AMD EPYC).", "r²SCAN+rVV10 single point on a slab in our DFT code, with a search for lower electronic states, 2 runs (108 to 125 atoms): 216 to 634 s each on 16 vCPUs (AMD EPYC, Intel Xeon).", "optB88-vdW single point on a slab in our DFT code, with a search for lower electronic states, 2 runs (108 to 125 atoms): 85 to 139 s each on 16 vCPUs (AMD EPYC, Intel Xeon).", "RPBE single point on a slab in our DFT code, with a search for lower electronic states, 2 runs (108 to 125 atoms): 67 to 105 s each on 16 vCPUs (AMD EPYC).", "rev-vdW-DF2 force constants of an adsorbate by finite differences in our DFT code, 3 runs (125 atoms): 1,133 to 4,458 s each on 16 vCPUs (AMD EPYC, Intel Xeon)."]}